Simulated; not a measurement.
{"material": "amorphous In₀.₆Sr₀.₄O₁.₃ on 4H-SiC", "family": "amorphous insulators on GaN and silicon carbide", "design": {"channel": "4H-SiC", "host": "In", "guest": "Sr", "share": 0.4, "nitrogen": 0}, "what": "one cell of amorphous In₀.₆Sr₀.₄O₁.₃", "formula": "In30Sr20O65", "method": "Quenched from the melt with the learned potential PET-MAD, which also gave the vibrations, and relaxed with its cell in r²SCAN (our DFT code). The gap with vibrations is from one snapshot, so its difference from the gap at rest is noisy. A gap is at Γ. It passes over one filled level for every 20 anions, and up to as many empty ones that are spread over fewer than ten atoms. The optical permittivity is from r²SCAN in VASP.", "check_against_measurements": {"summary": "Barriers for holes were compared with 18 photoemission values from three groups, mostly of simple oxides on GaN. A change of insulator within one group's values was 0.63 eV off, against 1.03 eV for predicting no change, but among the metal oxides alone it was hardly better than predicting no change. Barriers for electrons failed the same check (1.6 eV off, no better than no change), and oxynitrides, the interface's own dipole and the other properties are unchecked.", "properties": {"barrier for holes": {"bar": "missed, with an error in a change of 0.63 eV, where 0.5 was allowed and predicting no change gives 1.03", "least_change_taken_as_resolved": "0.65 eV"}}, "failed": {"barrier for electrons": "an error in a change of 1.63 eV, against a bar of 0.50 and 1.60 for predicting no change"}}, "known_limit": "Against 12 measured cases on GaN and SiC, ten of this method's conduction edges were within about 0.8 eV, as often high as low. MgO's was about 3 eV too low, and that of an oxide of Al and Ti 1.5 eV too high. So a change in the barrier for electrons between insulators was no better than predicting none.", "caveats": ["By our own rule, a cell is partly crystallised if its cations' strongest Bragg peak is over half a perfect crystal's. Glassy ones have 0.15 to 0.4 of it, and some lie between.", "The hybrid's gaps of these glasses can miss those of real films by about 2 eV either way. Silica's is 9.9 eV against a measured 8.9 (Afanas'ev and Stesmans, 2000), and MgO's barriers on GaN are 2.3 eV for holes and 0.1 for electrons, against a measured 1.2 and 2.8 (Supardan and colleagues, 2019)."], "quench_ps": 13.8, "partly_crystallised": false, "density_g_cm3": 5.455, "optical_permittivity_zz": 3.792, "gap_ev": {"r2scan": 1.678, "hse06": 2.592, "dielectric_dependent_pbe0": 3.427, "dielectric_dependent_pbe0_with_vibrations": 3.256}, "cations": {"In": {"anions_around": 4.867, "median_bond_angstrom": 2.135}, "Sr": {"anions_around": 5.85, "median_bond_angstrom": 2.508}}, "largest_force_left_ev_angstrom": 0.019, "structure_from_learned_potential": {"lattice_angstrom": [[12.431, 0.0, 0.0], [0.0, 12.431, 0.0], [0.0, 0.0, 12.431]], "sites_fractional": [["O", 0.7052, 0.5443, 0.7106], ["O", 0.9849, 0.6661, 0.3576], ["Sr", 0.67, 0.8066, 0.0681], ["O", 0.2348, 0.9301, 0.1342], ["In", 0.3982, 0.4526, 0.2455], ["In", 0.1638, 0.1189, 0.3342], ["In", 0.6459, 0.5385, 0.0821], ["In", 0.5202, 0.4225, 0.5136], ["O", 0.6361, 0.7106, 0.8931], ["Sr", 0.6467, 0.1641, 0.5264], ["O", 0.3832, 0.6192, 0.8564], ["In", 0.4782, 0.7577, 0.8667], ["Sr", 0.7919, 0.5872, 0.8757], ["O", 0.319, 0.8428, 0.8917], ["In", 0.667, 0.1055, 0.8314], ["Sr", 0.0722, 0.5318, 0.5147], ["In", 0.1663, 0.0868, 0.6078], ["O", 0.3958, 0.2904, 0.2829], ["O", 0.4641, 0.5341, 0.6167], ["In", 0.5863, 0.0999, 0.188], ["O", 0.5754, 0.6609, 0.18], ["In", 0.5536, 0.3083, 0.0145], ["O", 0.5028, 0.0373, 0.4789], ["In", 0.8062, 0.0256, 0.0388], ["O", 0.1635, 0.3925, 0.6492], ["O", 0.0564, 0.9866, 0.8843], ["In", 0.9852, 0.7885, 0.7217], ["Sr", 0.329, 0.4665, 0.9875], ["O", 0.7701, 0.5612, 0.4609], ["O", 0.9434, 0.4497, 0.8694], ["O", 0.0285, 0.2106, 0.3241], ["O", 0.5484, 0.218, 0.8585], ["O", 0.6769, 0.9777, 0.9401], ["In", 0.37, 0.1952, 0.8537], ["O", 0.8041, 0.3056, 0.36], ["O", 0.2873, 0.0618, 0.9206], ["O", 0.366, 0.3502, 0.7762], ["O", 0.3836, 0.2766, 0.0054], ["O", 0.4347, 0.2817, 0.5332], ["In", 0.6565, 0.3336, 0.2842], ["Sr", 0.1419, 0.8101, 0.4947], ["In", 0.9642, 0.0943, 0.7917], ["Sr", 0.2876, 0.5446, 0.7062], ["Sr", 0.6045, 0.6807, 0.6206], ["O", 0.8235, 0.1394, 0.8758], ["O", 0.2915, 0.6558, 0.0788], ["O", 0.0779, 0.4466, 0.3474], ["O", 0.1956, 0.9315, 0.6506], ["In", 0.2962, 0.2893, 0.6284], ["O", 0.5429, 0.4555, 0.355], ["Sr", 0.8927, 0.4711, 0.2905], ["In", 0.3454, 0.1971, 0.1536], ["Sr", 0.1623, 0.6039, 0.2289], ["O", 0.7563, 0.8167, 0.5624], ["O", 0.661, 0.4241, 0.9495], ["O", 0.035, 0.2342, 0.8687], ["O", 0.4471, 0.8599, 0.2477], ["O", 0.5879, 0.1855, 0.335], ["In", 0.1119, 0.3408, 0.2256], ["In", 0.4213, 0.7207, 0.1593], ["O", 0.4552, 0.0834, 0.0932], ["Sr", 0.9465, 0.2499, 0.4921], ["O", 0.9354, 0.4042, 0.6145], ["In", 0.3765, 0.674, 0.448], ["O", 0.5415, 0.695, 0.4387], ["O", 0.0429, 0.6541, 0.0779], ["O", 0.6877, 0.0415, 0.6803], ["O", 0.3552, 0.6108, 0.2925], ["Sr", 0.4047, 0.9423, 0.6103], ["O", 0.4782, 0.8235, 0.0276], ["O", 0.2448, 0.4341, 0.1653], ["O", 0.9951, 0.3999, 0.1143], ["In", 0.203, 0.9363, 0.8201], ["In", 0.0318, 0.3565, 0.7536], ["O", 0.5166, 0.8257, 0.7173], ["O", 0.7845, 0.6289, 0.0679], ["In", 0.3646, 0.9471, 0.0324], ["O", 0.8228, 0.0868, 0.4706], ["O", 0.7482, 0.7451, 0.3273], ["O", 0.3315, 0.8372, 0.4495], ["Sr", 0.5619, 0.4216, 0.7695], ["In", 0.2388, 0.6916, 0.924], ["In", 0.7814, 0.4601, 0.595], ["Sr", 0.8529, 0.1274, 0.2781], ["In", 0.6436, 0.6077, 0.3313], ["In", 0.4206, 0.1681, 0.4074], ["In", 0.0393, 0.5121, 0.993], ["O", 0.9867, 0.7118, 0.5781], ["O", 0.4966, 0.4491, 0.1043], ["O", 0.1271, 0.7733, 0.816], ["Sr", 0.7146, 0.8541, 0.7879], ["In", 0.2981, 0.9179, 0.2954], ["O", 0.1449, 0.9593, 0.3718], ["O", 0.8646, 0.878, 0.0773], ["In", 0.855, 0.7129, 0.4607], ["O", 0.6602, 0.2437, 0.1262], ["O", 0.2383, 0.632, 0.5295], ["O", 0.8769, 0.7548, 0.8366], ["O", 0.233, 0.1794, 0.4873], ["O", 0.1719, 0.5355, 0.893], ["In", 0.8132, 0.9719, 0.5822], ["Sr", 0.5952, 0.8772, 0.3705], ["O", 0.3296, 0.0847, 0.295], ["O", 0.7118, 0.4808, 0.2276], ["O", 0.7093, 0.9963, 0.1949], ["Sr", 0.0028, 0.8146, 0.9721], ["O", 0.1824, 0.1967, 0.1729], ["O", 0.6529, 0.3506, 0.5904], ["Sr", 0.1012, 0.1141, 0.0221], ["Sr", 0.8918, 0.731, 0.1944], ["Sr", 0.8667, 0.2997, 0.99], ["O", 0.9272, 0.9494, 0.6991], ["O", 0.0273, 0.1644, 0.6499], ["O", 0.3061, 0.1346, 0.7011], ["O", 0.9143, 0.1358, 0.0925]]}, "structure_after_r2scan": {"lattice_angstrom": [[12.436, -0.115, 0.187], [-0.115, 12.302, 0.025], [0.187, 0.025, 12.413]], "sites_fractional": [["O", 0.6929, 0.5432, 0.7076], ["O", 0.0043, 0.6952, 0.3448], ["Sr", 0.6687, 0.8051, 0.0739], ["O", 0.3129, 0.8564, 0.1913], ["In", 0.3929, 0.4511, 0.2462], ["In", 0.1541, 0.1217, 0.3474], ["In", 0.6446, 0.5347, 0.0777], ["In", 0.5108, 0.4098, 0.5139], ["O", 0.6362, 0.7141, 0.8943], ["Sr", 0.6233, 0.1524, 0.5274], ["O", 0.3825, 0.6217, 0.8456], ["In", 0.4776, 0.7593, 0.8682], ["Sr", 0.7947, 0.5973, 0.8613], ["O", 0.3201, 0.8537, 0.8976], ["In", 0.6744, 0.1099, 0.8282], ["Sr", 0.0772, 0.5246, 0.5141], ["In", 0.1097, 0.0488, 0.5831], ["O", 0.3598, 0.2913, 0.2954], ["O", 0.4561, 0.5448, 0.5886], ["In", 0.5818, 0.0806, 0.2058], ["O", 0.5692, 0.6584, 0.1767], ["In", 0.5514, 0.2957, 0.0223], ["O", 0.4711, 0.0266, 0.4693], ["In", 0.8086, 0.0249, 0.0528], ["O", 0.1635, 0.3868, 0.6471], ["O", 0.055, 0.0017, 0.8811], ["In", 0.0151, 0.8048, 0.7051], ["Sr", 0.3323, 0.4661, 0.9826], ["O", 0.7831, 0.5591, 0.4558], ["O", 0.9392, 0.4607, 0.8649], ["O", 0.0299, 0.2311, 0.3428], ["O", 0.5459, 0.208, 0.8648], ["O", 0.6971, 0.9841, 0.9375], ["In", 0.3698, 0.1836, 0.8681], ["O", 0.7942, 0.3022, 0.3578], ["O", 0.276, 0.0621, 0.9623], ["O", 0.3593, 0.3331, 0.7775], ["O", 0.3803, 0.2747, 0.0118], ["O", 0.4243, 0.2701, 0.55], ["In", 0.6491, 0.3299, 0.2814], ["Sr", 0.1395, 0.8009, 0.4584], ["In", 0.9656, 0.1111, 0.7911], ["Sr", 0.2872, 0.534, 0.7023], ["Sr", 0.6032, 0.6845, 0.6132], ["O", 0.8216, 0.1818, 0.8381], ["O", 0.3002, 0.6464, 0.0663], ["O", 0.0764, 0.4682, 0.3347], ["O", 0.1752, 0.9137, 0.6529], ["In", 0.2751, 0.2563, 0.6458], ["O", 0.5364, 0.4512, 0.3551], ["Sr", 0.8884, 0.4639, 0.2929], ["In", 0.3361, 0.1924, 0.159], ["Sr", 0.1667, 0.6152, 0.2193], ["O", 0.765, 0.818, 0.5488], ["O", 0.6584, 0.415, 0.9481], ["O", 0.0369, 0.2512, 0.8671], ["O", 0.5326, 0.9179, 0.2495], ["O", 0.5638, 0.1903, 0.3401], ["In", 0.1133, 0.3467, 0.2278], ["In", 0.4157, 0.7218, 0.1585], ["O", 0.4541, 0.0859, 0.1023], ["Sr", 0.9194, 0.2438, 0.5023], ["O", 0.9273, 0.4061, 0.6125], ["In", 0.3845, 0.6592, 0.4556], ["O", 0.548, 0.7052, 0.4296], ["O", 0.0563, 0.6625, 0.0568], ["O", 0.6911, 0.0359, 0.6789], ["O", 0.3564, 0.6116, 0.2938], ["Sr", 0.3863, 0.9304, 0.6186], ["O", 0.4827, 0.8247, 0.0288], ["O", 0.2454, 0.435, 0.1603], ["O", 0.9962, 0.4, 0.1114], ["In", 0.2097, 0.9558, 0.8229], ["In", 0.0263, 0.3664, 0.7477], ["O", 0.5182, 0.8274, 0.7164], ["O", 0.7843, 0.6268, 0.0549], ["In", 0.3672, 0.9435, 0.0468], ["O", 0.7954, 0.0749, 0.4575], ["O", 0.7632, 0.7334, 0.3175], ["O", 0.3348, 0.8257, 0.4545], ["Sr", 0.5612, 0.4072, 0.7729], ["In", 0.2356, 0.6919, 0.9205], ["In", 0.774, 0.4608, 0.592], ["Sr", 0.8646, 0.1376, 0.2757], ["In", 0.6412, 0.6078, 0.3257], ["In", 0.397, 0.1721, 0.4144], ["In", 0.0417, 0.5106, 0.9864], ["O", 0.9954, 0.7118, 0.5705], ["O", 0.498, 0.4396, 0.1094], ["O", 0.1329, 0.7799, 0.8219], ["Sr", 0.713, 0.8552, 0.7855], ["In", 0.3888, 0.9259, 0.3321], ["O", 0.0765, 0.9927, 0.4286], ["O", 0.8646, 0.8742, 0.08], ["In", 0.8697, 0.7125, 0.4534], ["O", 0.6559, 0.2339, 0.1321], ["O", 0.2374, 0.6268, 0.5303], ["O", 0.8844, 0.7693, 0.8075], ["O", 0.2314, 0.1578, 0.5069], ["O", 0.1756, 0.5286, 0.8851], ["In", 0.8209, 0.9739, 0.5807], ["Sr", 0.6642, 0.8876, 0.3775], ["O", 0.3111, 0.0732, 0.3014], ["O", 0.7108, 0.4806, 0.224], ["O", 0.7308, 0.0118, 0.2063], ["Sr", 0.9927, 0.8208, 0.9539], ["O", 0.1709, 0.1892, 0.1813], ["O", 0.6462, 0.3447, 0.5882], ["Sr", 0.0959, 0.1469, 0.012], ["Sr", 0.9008, 0.7188, 0.1792], ["Sr", 0.8532, 0.3124, 0.9847], ["O", 0.9541, 0.9689, 0.6726], ["O", 0.0285, 0.1805, 0.6478], ["O", 0.2988, 0.0999, 0.7363], ["O", 0.912, 0.1484, 0.0807]]}, "run_times": ["r²SCAN and HSE06 on the channel's crystal in our DFT code (8 atoms): 8 s on 16 vCPUs (Intel Xeon).", "melt, quench and vibrations of the glass with PET-MAD, 6 runs (115 atoms): 1,625 to 1,977 s each on 4 vCPUs (AMD EPYC).", "r²SCAN relaxation of the glass in our DFT code, 6 runs (115 atoms): 126 to 589 s each on 16 vCPUs (AMD EPYC, Intel Xeon).", "levels of the glass in our DFT code, once with HSE06 and twice with dielectric-dependent PBE0, 6 runs (115 atoms): 417 to 945 s each on 16 vCPUs (AMD EPYC, Intel Xeon).", "melt and quench of the insulator on the channel with PET-MAD, 10 runs (279 atoms): 686 to 2,121 s each on 16 vCPUs (AMD EPYC, Intel Xeon).", "r²SCAN relaxation of the stack in our DFT code, 10 runs (375 atoms): 312 to 957 s each on 16 vCPUs (AMD EPYC, Intel Xeon)."]}